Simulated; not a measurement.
{"formula": "In7Sn3", "space_group": "C2/m", "property": "Bader charges", "method": {"name": "r²SCAN, with Bader's analysis of the density", "program": "our DFT code", "known_error": "In our tests on over 100 crystals, our DFT code's and VASP's mean charges of an element differed by 0.01 e in the median, and by about 0.3 e at most, in perchlorates, where our DFT code's match a calculation with all the electrons."}, "notes": ["Sites are numbered by element in the order of the structure's list, and are given only where an element's atoms differ by 0.05 e or more.", "A Bader charge is not an oxidation state: in a salt it's usually smaller, and in an alloy it also counts how the atoms share the space.", "Our own script averages the atoms' charges, and gives any maximum of the density on a bond between two like atoms of a non-metal or metalloid to those atoms.", "Electrons between the atoms, as in an electride, count as an atom's unless the density has a maximum there.", "The values leave out spin–orbit coupling.", "The remaining notes are on the crystal's structure and ground state.", "r²SCAN puts grey tin, the reference for Sn, about 0.1 eV per atom too far below white tin, the metal (against the real difference in Mehl et al., arXiv:2010.07168). So a metal's formation energy can be about 0.1 eV too high for each Sn atom, as our fit to measured intermetallics also finds, with a wide scatter. That changes its energy above the hull only where elemental Sn is a competing phase."], "caution": "The crystal's structure or ground state is in some doubt; see the notes after the results.", "values": {"mean_charges_e": {"In": 0.09, "Sn": -0.21}, "charges_of_unlike_sites_e": {"In1": 0.02, "In2": 0.13, "In3": 0.1, "In4": 0.08, "Sn1": -0.25, "Sn2": -0.19}, "mean_basin_volumes_Å3": {"In": 27.2, "Sn": 29.9}}, "structure": {"cell": {"a": 18.284, "b": 4.365, "c": 7.18, "beta": 101.98}, "sites": [["In", "2a", 0, 0, 0], ["In", "4i", 0.1721, 0, 0.5249], ["In", "4i", 0.3675, 0, 0.7973], ["In", "4i", 0.4323, 0, 0.232], ["Sn", "2c", 0, 0, 0.5], ["Sn", "4i", 0.2636, 0, 0.1551]], "relaxed_in": "r²SCAN", "starting_structure": "a calculated one from the Alexandria database"}, "ground_state": {"method": "r²SCAN", "program": "our DFT code", "energy_above_hull_meV_per_atom": 74, "magnetic_order": "none"}, "notes_on_the_results": {"notes": ["The remaining notes are on the crystal's structure and ground state.", "The crystal's relaxation moved far from the starting structure."]}, "run_times": {"this_property": ["Our DFT code, r²SCAN single point with Bader charges (10 atoms, 360 k-points): 13 s on 16 vCPUs (AMD EPYC)."]}}